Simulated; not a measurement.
{"material": "Ni₃Sn₄ on Ga₂AsSb(001)", "family": "metallic compounds on III–V and II–VI semiconductors", "design": {"semiconductor": "Ga2AsSb", "face": "(001)", "contact": "Ni3Sn4"}, "name": "Ni₃Sn₄ on Ga₂AsSb(001)", "semiconductor": "Ga2AsSb", "semiconductor_face": "(001)", "contact": "Ni3Sn4", "contact_structure": "relaxed from COD 2106093", "contact_space_group": "C2/m", "spin": "none, so any magnetic order is left out", "terminating_element": null, "segregated_element": null, "method": "Periodic cells of alternating semiconductor and contact, each with two interfaces and its own orientation of the contact, which takes the strain. The learned potential PET-MAD chose each cell's endings and arrangement. Our DFT code then relaxed all but the semiconductor's middle in r²SCAN (PAW, 480 eV). A barrier joins r²SCAN's Fermi level to the bulk's HSE06 band edges through the electrostatic potential in that middle, with spin–orbit coupling in the valence edge. It and the interface energy are means of the cell's two interfaces. The interface energy is against the bulk semiconductor and the strained contact, whose strain energy is the learned potential's, at the chemical potentials given, which are in the middle of any range that is left free, and against the pure element for any added atoms. That with no reservoir has each cell at the potentials that favour it least, of those that the two crystals allow with the difference between the two mixed elements held as given. A relaxation has settled once its forces are under 0.12 eV/Å and the next step promises under 0.03 eV, or once they are under 0.35 eV/Å and two steps have gained under 0.03 eV.", "check_against_measurements": {"summary": "This method failed its comparison with measurements on such contacts. Against 47 published barriers of cleanly laid contacts on III–V crystals, nearly all pure metals and two on an antimony-covered face, it was 0.30 eV off (root mean square), and 0.19 eV too low on average. The difference between two contacts on one crystal was 0.22 eV off, which is worse than the 0.17 eV of predicting none, though the difference between two semiconductors under one metal did beat that. These compounds, the ordered alloys and interface energies are unchecked. So these values are this method's, and aren't known to be a real contact's.", "properties": {}}, "notes": ["arsenic's chemical potential is against its layers as r²SCAN relaxed them, which lie much further apart than in grey arsenic", "every interface is clean and at 0 K; the search lets the outer 3 to 4 Å of each crystal mix, which for a reactive metal can take up most or all of the contact, as that may be only 11 Å thick", "the search is short and can miss the lowest arrangement, and the barriers have no image lowering or band bending", "the k-mesh is shifted to leave out the zone's centre, so states at a band's very edge aren't sampled; a negative barrier means that the Fermi level lies in the band, and its size is rough", "VASP supplied the band edges' small steps from the k-mesh to the true extrema, and the spin–orbit shift", "the two mixed elements' chemical potentials differ as the energies of formation of GaAs and GaSb do, or as nearly as the contact allows", "Ga₂AsSb is an ordered crystal, which stands for the alloy with equal parts", "a parent compound's calculated gap is 0.2 to 0.4 eV too narrow, so this crystal's is probably narrower than the real alloy's"], "caution": "Some of these results are doubtful; see the notes after them.", "electron_barrier_eV": 0.17, "hole_barrier_eV": 0.25, "hse06_band_gap_eV": 0.41, "interface_energy_J_per_m2": 0.71, "interface_energy_with_no_reservoir_J_per_m2": 0.8, "values_are": "means over the cells", "cells_without_a_result": 0, "barrier_standard_error_eV": 0.07, "barrier_standard_error_is": "from the 0.14 eV by which such a contact's cells usually scatter", "chemical_potentials_against_the_elements_eV": {"Ga": -0.2, "As": -0.63, "Sb": -0.2, "Ni": -0.29, "Sn": -0.21}, "cells": [{"contact_face": "(001)", "contact_strains_percent": [3.0, 2.9], "area_angstrom2": 104.6, "formula": "As24Ga54Ni39Sb28Sn52", "electron_barrier_eV": 0.18, "hole_barrier_eV": 0.23, "interface_energy_J_per_m2": 0.65, "rough_electron_barriers_at_the_semiconductors_upper_and_lower_faces_from_the_field_in_its_middle_eV": [0.26, 0.09], "k_mesh": [4, 2, 1], "largest_force_eV_per_angstrom": 0.05, "relaxation_settled": true, "thickest_mixed_layer_angstrom": 0.0, "contact_atoms": 91, "contact_atoms_over_3.6_angstrom_from_the_semiconductors": 66, "structure_from_the_learned_potential": {"lattice_angstrom": [[8.351, 0.0, 0.0], [0.0, 12.527, 0.0], [0.005, 6.143, 42.685]], "species": ["Sn", "Sn", "Sn", "Sn", "Sn", "Sn", "Sn", "Sn", "Ni", "Ni", "Ni", "Ni", "Sn", "Sn", "Sn", "Sn", "Sn", "Sn", "Ni", "Ni", "Sn", "Sn", "Ni", "Ga", "Ga", "Ga", "Ga", "Ga", "Ga", "Sb", "Sb", "Sb", "Sb", "Sb", "Sb", "Ga", "Ga", "Ga", "Ga", "Ga", "Ga", "As", "As", "As", "As", "As", "As", "Ga", "Ga", "Ga", "Ga", "Ga", "Ga", "Sb", "Sb", "Sb", "Sb", "Sb", "Sb", "Ga", "Ga", "Ga", "Ga", "Ga", "Ga", "As", "As", "As", "As", "As", "As", "Ga", "Ga", "Ga", "Ga", "Ga", "Ga", "Sb", "Sb", "Sb", "Sb", "Sb", "Sb", "Ga", "Ga", "Ga", "Ga", "Ga", "Ga", "As", "As", "As", "As", "As", "As", "Ga", "Ga", "Ga", "Ga", "Ga", "Ga", "Sb", "Sb", "Sb", "Sb", "Sb", "Sb", "Ga", "Ga", "Ga", "Ga", "Ga", "Ga", "As", "As", "As", "As", "As", "As", "Ga", "Ga", "Ga", "Ga", "Ga", "Ga", "Sb", "Sb", "Sb", "Sb", "Sn", "Sn", "Sn", "Sn", "Ni", "Ni", "Ni", "Ni", "Ni", "Sn", "Sn", "Ni", "Ni", "Ni", "Sn", "Sn", "Sn", "Sn", "Sn", "Sn", "Ni", "Ni", "Ni", "Ni", "Sn", "Sn", "Sn", "Sn", "Sn", "Sn", "Sn", "Sn", "Ni", "Ni", "Ni", "Ni", "Ni", "Ni", "Ni", "Ni", "Sn", "Sn", "Sn", "Sn", "Sn", "Sn", "Sn", "Sn", "Ni", "Ni", "Ni", "Ni", "Sn", "Sn", "Sn", "Sn", "Sn", "Sn", "Sn", "Sn", "Ni", "Ni", "Ni", "Ni", "Ni", "Ni", "Ni", "Ni"], "cartesian_positions_angstrom": [[0.004, 11.344, -16.67], [4.178, 11.352, -16.649], [6.258, 5.05, -16.649], [2.099, 5.05, -16.648], [6.269, 8.392, -16.161], [2.089, 8.393, -16.161], [0.002, 2.162, -16.01], [4.181, 2.106, -15.764], [4.178, 4.606, -15.106], [0.0, 4.594, -15.111], [2.073, 10.756, -15.126], [6.281, 10.755, -15.128], [4.178, 6.993, -14.25], [0.003, 6.97, -14.248], [1.941, 0.555, -14.119], [6.43, 0.552, -14.113], [4.179, 10.173, -13.716], [0.002, 10.188, -13.694], [6.275, 8.511, -13.601], [2.086, 8.512, -13.6], [2.072, 4.384, -13.539], [6.286, 4.384, -13.537], [0.02, 2.462, -13.502], [6.295, 2.171, -11.995], [2.057, 2.168, -11.989], [2.078, 6.694, -11.924], [6.273, 6.693, -11.924], [2.079, 9.436, -11.491], [6.259, 9.435, -11.492], [4.177, 2.103, -10.429], [8.35, 2.087, -10.342], [4.177, 6.345, -10.294], [8.352, 6.339, -10.275], [8.346, 10.404, -10.174], [4.171, 10.414, -10.188], [4.177, 4.199, -8.768], [0.002, 4.204, -8.739], [4.179, 0.073, -8.704], [8.354, 0.04, -8.659], [4.181, 8.322, -8.576], [0.006, 8.318, -8.563], [6.256, 0.017, -7.302], [6.259, 4.179, -7.349], [6.265, 8.344, -7.225], [2.1, 12.545, -7.302], [2.096, 4.179, -7.349], [2.096, 8.344, -7.225], [6.261, 10.443, -5.899], [6.262, 2.119, -5.919], [6.261, 6.242, -5.903], [2.09, 10.444, -5.899], [2.089, 2.119, -5.919], [2.09, 6.242, -5.903], [0.0, 10.439, -4.326], [8.351, 2.088, -4.326], [0.0, 6.264, -4.326], [4.176, 10.439, -4.326], [4.176, 2.088, -4.326], [4.176, 6.264, -4.326], [0.0, 0.0, -2.748], [8.351, 4.176, -2.748], [8.351, 8.351, -2.748], [4.176, 12.527, -2.748], [4.176, 4.176, -2.748], [4.176, 8.351, -2.748], [6.264, 0.0, -1.374], [6.264, 4.176, -1.374], [6.264, 8.351, -1.374], [2.088, 12.527, -1.374], [2.088, 4.176, -1.374], [2.088, 8.351, -1.374], [6.264, 10.439, 0.0], [6.264, 2.088, 0.0], [6.264, 6.264, 0.0], [2.088, 10.439, 0.0], [2.088, 2.088, 0.0], [2.088, 6.264, 0.0], [0.0, 10.439, 1.579], [8.351, 2.088, 1.579], [0.0, 6.264, 1.579], [4.176, 10.439, 1.579], [4.176, 2.088, 1.579], [4.176, 6.264, 1.579], [0.0, 0.0, 3.158], [8.351, 4.176, 3.158], [8.351, 8.351, 3.158], [4.176, 12.527, 3.158], [4.176, 4.176, 3.158], [4.176, 8.351, 3.158], [6.264, 0.0, 4.531], [6.264, 4.176, 4.531], [6.264, 8.351, 4.531], [2.088, 12.527, 4.531], [2.088, 4.176, 4.531], [2.088, 8.351, 4.531], [6.275, 10.438, 5.909], [6.276, 2.08, 5.908], [6.252, 6.276, 5.91], [2.074, 10.437, 5.909], [2.072, 2.08, 5.908], [2.096, 6.276, 5.91], [4.174, 10.425, 7.469], [4.174, 2.035, 7.466], [-0.002, 6.307, 7.486], [4.174, 6.305, 7.5], [-0.001, 10.396, 7.522], [-0.002, 2.085, 7.528], [4.177, 4.15, 8.969], [0.001, 4.238, 9.056], [0.001, 12.486, 9.083], [4.176, 12.478, 9.077], [4.179, 8.403, 9.119], [0.002, 8.326, 9.18], [2.127, 4.231, 10.375], [6.227, 4.23, 10.376], [6.261, 12.46, 10.487], [2.09, 12.461, 10.488], [2.118, 8.373, 10.549], [6.239, 8.369, 10.551], [6.253, 2.116, 11.634], [2.094, 2.118, 11.634], [2.904, 6.253, 11.728], [5.445, 6.25, 11.729], [6.251, 10.436, 12.012], [2.09, 10.437, 12.012], [-0.002, 2.482, 13.16], [4.173, 2.442, 13.186], [-0.0, 9.164, 13.589], [4.175, 9.179, 13.608], [6.304, 5.704, 14.25], [2.053, 5.702, 14.251], [0.0, 12.191, 14.302], [4.176, 12.182, 14.317], [6.267, 10.642, 14.406], [2.086, 10.642, 14.407], [4.179, 4.302, 14.767], [0.001, 4.314, 14.772], [0.002, 10.158, 16.032], [2.09, 8.342, 16.052], [6.276, 8.343, 16.053], [4.177, 10.152, 16.045], [2.093, 3.978, 16.25], [6.264, 3.979, 16.251], [0.004, 2.29, 16.312], [4.18, 2.3, 16.327], [2.087, 11.835, 16.741], [6.268, 11.834, 16.74], [4.181, 5.647, 16.841], [0.005, 5.634, 16.873], [4.182, 7.998, 17.716], [6.27, 1.691, 17.718], [0.006, 7.995, 17.713], [2.092, 1.691, 17.718], [4.18, 10.374, 18.62], [6.265, 4.119, 18.75], [0.005, 10.373, 18.615], [2.097, 4.119, 18.749], [4.181, 1.169, 19.276], [6.27, 7.49, 19.252], [0.005, 1.172, 19.272], [2.094, 7.49, 19.251], [4.182, 5.76, 19.427], [6.271, 11.974, 19.349], [0.006, 5.756, 19.446], [2.092, 11.974, 19.349], [4.182, 11.578, 20.941], [6.265, 5.358, 21.017], [0.006, 11.577, 20.942], [2.098, 5.358, 21.016], [4.183, 3.609, 21.126], [6.277, 9.859, 21.122], [0.007, 3.609, 21.126], [2.089, 9.859, 21.122], [4.183, 6.948, 21.763], [6.272, 0.67, 21.688], [0.007, 6.949, 21.758], [2.092, 0.669, 21.688], [4.183, 9.336, 22.649], [6.27, 3.08, 22.637], [0.008, 9.322, 22.676], [2.096, 3.079, 22.637], [4.182, 11.725, 23.529], [6.265, 5.485, 23.606], [0.006, 11.714, 23.534], [2.102, 5.485, 23.604], [4.183, 2.545, 24.15], [6.243, 8.801, 24.223], [0.007, 2.531, 24.139], [2.124, 8.801, 24.224], [4.184, 7.096, 24.388], [6.273, 0.792, 24.252], [0.006, 7.078, 24.356], [2.094, 0.792, 24.253], [4.184, 0.389, 25.822], [6.258, 6.706, 25.984], [0.008, 0.378, 25.825], [2.107, 6.706, 25.978]]}, "structure_relaxed_in_r2scan": {"lattice_angstrom": [[8.351, 0.0, 0.0], [0.0, 12.527, 0.0], [0.006, 6.171, 42.689]], "species": ["Sn", "Sn", "Sn", "Sn", "Sn", "Sn", "Sn", "Sn", "Ni", "Ni", "Ni", "Ni", "Sn", "Sn", "Sn", "Sn", "Sn", "Sn", "Ni", "Ni", "Sn", "Sn", "Ni", "Ga", "Ga", "Ga", "Ga", "Ga", "Ga", "Sb", "Sb", "Sb", "Sb", "Sb", "Sb", "Ga", "Ga", "Ga", "Ga", "Ga", "Ga", "As", "As", "As", "As", "As", "As", "Ga", "Ga", "Ga", "Ga", "Ga", "Ga", "Sb", "Sb", "Sb", "Sb", "Sb", "Sb", "Ga", "Ga", "Ga", "Ga", "Ga", "Ga", "As", "As", "As", "As", "As", "As", "Ga", "Ga", "Ga", "Ga", "Ga", "Ga", "Sb", "Sb", "Sb", "Sb", "Sb", "Sb", "Ga", "Ga", "Ga", "Ga", "Ga", "Ga", "As", "As", "As", "As", "As", "As", "Ga", "Ga", "Ga", "Ga", "Ga", "Ga", "Sb", "Sb", "Sb", "Sb", "Sb", "Sb", "Ga", "Ga", "Ga", "Ga", "Ga", "Ga", "As", "As", "As", "As", "As", "As", "Ga", "Ga", "Ga", "Ga", "Ga", "Ga", "Sb", "Sb", "Sb", "Sb", "Sn", "Sn", "Sn", "Sn", "Ni", "Ni", "Ni", "Ni", "Ni", "Sn", "Sn", "Ni", "Ni", "Ni", "Sn", "Sn", "Sn", "Sn", "Sn", "Sn", "Ni", "Ni", "Ni", "Ni", "Sn", "Sn", "Sn", "Sn", "Sn", "Sn", "Sn", "Sn", "Ni", "Ni", "Ni", "Ni", "Ni", "Ni", "Ni", "Ni", "Sn", "Sn", "Sn", "Sn", "Sn", "Sn", "Sn", "Sn", "Ni", "Ni", "Ni", "Ni", "Sn", "Sn", "Sn", "Sn", "Sn", "Sn", "Sn", "Sn", "Ni", "Ni", "Ni", "Ni", "Ni", "Ni", "Ni", "Ni"], "cartesian_positions_angstrom": [[0.004, 11.329, -16.69], [4.179, 11.32, -16.668], [6.248, 5.046, -16.654], [2.109, 5.046, -16.654], [6.265, 8.361, -16.138], [2.093, 8.361, -16.138], [0.003, 2.158, -16.029], [4.18, 2.082, -15.736], [4.179, 4.585, -15.102], [0.003, 4.599, -15.15], [2.078, 10.722, -15.133], [6.28, 10.723, -15.134], [4.179, 6.972, -14.26], [0.003, 6.955, -14.259], [1.894, 0.507, -14.085], [6.469, 0.508, -14.085], [4.179, 10.155, -13.729], [0.003, 10.188, -13.708], [6.278, 8.499, -13.587], [2.078, 8.498, -13.587], [2.054, 4.364, -13.542], [6.304, 4.365, -13.541], [0.01, 2.446, -13.557], [6.335, 2.162, -11.971], [2.018, 2.16, -11.967], [2.073, 6.659, -11.953], [6.282, 6.66, -11.953], [2.087, 9.476, -11.506], [6.262, 9.476, -11.506], [4.177, 2.095, -10.441], [8.351, 2.085, -10.274], [4.177, 6.342, -10.312], [8.353, 6.344, -10.276], [8.35, 10.449, -10.204], [4.174, 10.431, -10.194], [4.177, 4.193, -8.783], [0.001, 4.218, -8.724], [4.177, 0.085, -8.701], [8.352, 0.042, -8.63], [4.177, 8.318, -8.585], [0.002, 8.336, -8.582], [6.25, 0.019, -7.29], [6.254, 4.183, -7.345], [6.263, 8.353, -7.23], [2.103, 12.546, -7.291], [2.099, 4.183, -7.346], [2.091, 8.353, -7.23], [6.259, 10.451, -5.897], [6.262, 2.12, -5.919], [6.26, 6.241, -5.907], [2.093, 10.451, -5.898], [2.089, 2.12, -5.919], [2.091, 6.241, -5.907], [0.0, 10.439, -4.326], [8.351, 2.088, -4.326], [0.0, 6.264, -4.326], [4.176, 10.439, -4.326], [4.176, 2.088, -4.326], [4.176, 6.264, -4.326], [0.0, 0.0, -2.748], [8.351, 4.176, -2.748], [8.351, 8.351, -2.748], [4.176, 12.527, -2.748], [4.176, 4.176, -2.748], [4.176, 8.351, -2.748], [6.264, 0.0, -1.374], [6.264, 4.176, -1.374], [6.264, 8.351, -1.374], [2.088, 12.527, -1.374], [2.088, 4.176, -1.374], [2.088, 8.351, -1.374], [6.264, 10.439, 0.0], [6.264, 2.088, 0.0], [6.264, 6.264, 0.0], [2.088, 10.439, 0.0], [2.088, 2.088, 0.0], [2.088, 6.264, 0.0], [0.0, 10.439, 1.579], [8.351, 2.088, 1.579], [0.0, 6.264, 1.579], [4.176, 10.439, 1.579], [4.176, 2.088, 1.579], [4.176, 6.264, 1.579], [0.0, 0.0, 3.158], [8.351, 4.176, 3.158], [8.351, 8.351, 3.158], [4.176, 12.527, 3.158], [4.176, 4.176, 3.158], [4.176, 8.351, 3.158], [6.264, 0.0, 4.531], [6.264, 4.176, 4.531], [6.264, 8.351, 4.531], [2.088, 12.527, 4.531], [2.088, 4.176, 4.531], [2.088, 8.351, 4.531], [6.278, 10.437, 5.913], [6.28, 2.079, 5.914], [6.258, 6.275, 5.915], [2.075, 10.437, 5.913], [2.072, 2.079, 5.914], [2.095, 6.275, 5.915], [4.176, 10.431, 7.47], [4.176, 2.037, 7.465], [0.001, 6.308, 7.486], [4.176, 6.308, 7.497], [0.001, 10.397, 7.518], [0.0, 2.089, 7.528], [4.178, 4.15, 8.968], [0.002, 4.232, 9.055], [0.002, 12.488, 9.078], [4.177, 12.485, 9.08], [4.179, 8.407, 9.116], [0.003, 8.336, 9.172], [2.125, 4.23, 10.365], [6.23, 4.229, 10.365], [6.266, 12.471, 10.481], [2.089, 12.471, 10.482], [2.11, 8.375, 10.534], [6.247, 8.374, 10.535], [6.259, 2.118, 11.658], [2.094, 2.119, 11.657], [2.915, 6.249, 11.718], [5.441, 6.248, 11.72], [6.265, 10.45, 12.004], [2.092, 10.451, 12.004], [0.001, 2.476, 13.198], [4.176, 2.427, 13.214], [0.004, 9.097, 13.621], [4.18, 9.131, 13.624], [6.309, 5.723, 14.26], [2.054, 5.723, 14.261], [0.005, 12.133, 14.243], [4.18, 12.136, 14.28], [6.27, 10.585, 14.392], [2.09, 10.585, 14.392], [4.182, 4.303, 14.783], [0.005, 4.333, 14.793], [0.006, 10.102, 16.036], [2.088, 8.305, 16.046], [6.278, 8.305, 16.046], [4.182, 10.098, 16.046], [2.099, 3.947, 16.26], [6.265, 3.948, 16.26], [0.007, 2.289, 16.307], [4.183, 2.29, 16.329], [2.085, 11.825, 16.715], [6.28, 11.825, 16.714], [4.183, 5.662, 16.827], [0.007, 5.643, 16.875], [4.183, 7.996, 17.731], [6.274, 1.686, 17.697], [0.007, 7.993, 17.736], [2.093, 1.686, 17.697], [4.183, 10.379, 18.613], [6.268, 4.131, 18.748], [0.008, 10.376, 18.61], [2.1, 4.131, 18.748], [4.184, 1.172, 19.287], [6.271, 7.511, 19.255], [0.008, 1.181, 19.281], [2.097, 7.511, 19.255], [4.184, 5.791, 19.416], [6.274, 12.006, 19.33], [0.008, 5.789, 19.441], [2.093, 12.006, 19.33], [4.184, 11.556, 20.948], [6.264, 5.319, 21.034], [0.008, 11.559, 20.95], [2.104, 5.319, 21.034], [4.185, 3.596, 21.098], [6.279, 9.842, 21.12], [0.009, 3.6, 21.093], [2.09, 9.842, 21.12], [4.184, 6.946, 21.762], [6.277, 0.657, 21.692], [0.009, 6.946, 21.762], [2.091, 0.657, 21.692], [4.184, 9.34, 22.654], [6.276, 3.089, 22.62], [0.009, 9.329, 22.683], [2.094, 3.089, 22.62], [4.185, 11.744, 23.53], [6.269, 5.497, 23.617], [0.009, 11.731, 23.538], [2.101, 5.497, 23.616], [4.185, 2.582, 24.161], [6.238, 8.821, 24.247], [0.009, 2.56, 24.15], [2.132, 8.821, 24.247], [4.185, 7.119, 24.384], [6.269, 0.854, 24.238], [0.009, 7.108, 24.352], [2.101, 0.854, 24.238], [4.185, 0.404, 25.812], [6.246, 6.699, 26.008], [0.009, 0.396, 25.81], [2.124, 6.699, 26.007]]}}, {"contact_face": "(111)", "contact_strains_percent": [2.9, 0.0], "area_angstrom2": 87.2, "formula": "As20Ga44Ni29Sb20Sn39", "electron_barrier_eV": 0.19, "hole_barrier_eV": 0.22, "interface_energy_J_per_m2": 0.79, "k_mesh": [4, 4, 1], "largest_force_eV_per_angstrom": 0.055, "relaxation_settled": true, "thickest_mixed_layer_angstrom": 0.8, "contact_atoms": 68, "contact_atoms_over_3.6_angstrom_from_the_semiconductors": 43, "structure_from_the_learned_potential": {"lattice_angstrom": [[4.176, 8.351, 0.0], [-8.351, 4.176, 0.0], [1.575, 3.974, 39.091]], "species": ["Ni", "Ni", "Ni", "Ni", "Sn", "Sn", "Ni", "Sn", "Ni", "Sn", "Sn", "Sn", "Sn", "Sn", "Ni", "Ni", "Ni", "Ga", "Ga", "Ga", "Ga", "Ga", "Sb", "Sb", "Sb", "Sb", "Sb", "Ga", "Ga", "Ga", "Ga", "Ga", "As", "As", "As", "As", "As", "Ga", "Ga", "Ga", "Ga", "Ga", "Sb", "Sb", "Sb", "Sb", "Sb", "Ga", "Ga", "Ga", "Ga", "Ga", "As", "As", "As", "As", "As", "Ga", "Ga", "Ga", "Ga", "Ga", "Sb", "Sb", "Sb", "Sb", "Sb", "Ga", "Ga", "Ga", "Ga", "Ga", "As", "As", "As", "As", "As", "Ga", "Ga", "Ga", "Ga", "Ga", "Sb", "Sb", "Sb", "Sb", "Sb", "Ga", "Ga", "Ga", "Ga", "Ga", "As", "As", "As", "As", "As", "Ga", "Ga", "Ga", "Sn", "Ni", "Sn", "Sn", "Sn", "Sn", "Ga", "Sn", "Ni", "Ni", "Ni", "Ni", "Ni", "Sn", "Sn", "Ni", "Sn", "Sn", "Ni", "Sn", "Sn", "Sn", "Sn", "Ni", "Ni", "Ni", "Ni", "Sn", "Sn", "Sn", "Sn", "Sn", "Ni", "Ni", "Sn", "Sn", "Sn", "Sn", "Ni", "Ni", "Ni", "Ni", "Sn", "Sn", "Sn", "Sn", "Ni", "Ni", "Sn", "Sn", "Sn", "Sn"], "cartesian_positions_angstrom": [[-2.034, 4.405, -15.93], [-4.154, 10.652, -15.912], [-6.345, 4.029, -15.721], [-0.048, 6.157, -15.562], [-6.112, 6.531, -14.6], [0.228, 8.607, -14.408], [-4.22, 8.359, -14.397], [-2.329, 6.601, -14.319], [-2.112, 2.09, -14.246], [-0.319, 0.26, -14.192], [-3.91, 3.904, -14.155], [2.284, 5.995, -14.148], [-2.345, 10.124, -14.046], [-0.259, 3.882, -14.024], [-6.262, 4.262, -13.288], [-0.051, 6.269, -13.002], [-4.322, 6.218, -12.699], [-4.495, 8.542, -12.148], [-2.179, 2.677, -11.933], [-1.983, 5.274, -11.779], [-6.288, 5.63, -11.455], [-2.319, 11.22, -11.426], [0.411, 6.28, -10.524], [-0.057, 10.435, -10.301], [-0.124, 2.119, -10.236], [-4.615, 10.454, -10.249], [-3.944, 6.267, -10.15], [-0.002, 8.286, -8.788], [0.074, 4.27, -8.762], [-4.154, 4.09, -8.636], [-4.15, 8.438, -8.602], [-0.092, 0.078, -8.586], [-6.281, 4.167, -7.3], [2.092, 4.166, -7.275], [2.013, 8.35, -7.256], [-2.033, 4.207, -7.322], [-2.043, 8.356, -7.304], [-2.082, 10.437, -5.914], [-6.27, 6.255, -5.906], [2.083, 6.251, -5.899], [-2.085, 2.124, -5.915], [-2.087, 6.268, -5.919], [-4.176, 2.088, -4.326], [-4.176, 6.264, -4.326], [-4.176, 10.439, -4.326], [0.0, 2.088, -4.326], [0.0, 6.264, -4.326], [-4.176, 4.176, -2.748], [-4.176, 8.351, -2.748], [0.0, 0.0, -2.748], [0.0, 4.176, -2.748], [0.0, 8.351, -2.748], [-6.264, 4.176, -1.374], [2.088, 4.176, -1.374], [2.088, 8.351, -1.374], [-2.088, 4.176, -1.374], [-2.088, 8.351, -1.374], [-2.088, 10.439, 0.0], [-6.264, 6.264, 0.0], [2.088, 6.264, 0.0], [-2.088, 2.088, 0.0], [-2.088, 6.264, 0.0], [-4.176, 2.088, 1.579], [-4.176, 6.264, 1.579], [-4.176, 10.439, 1.579], [0.0, 2.088, 1.579], [0.0, 6.264, 1.579], [-4.176, 4.176, 3.158], [-4.176, 8.351, 3.158], [0.0, 0.0, 3.158], [0.0, 4.176, 3.158], [0.0, 8.351, 3.158], [-6.264, 4.176, 4.531], [2.088, 4.176, 4.531], [2.088, 8.351, 4.531], [-2.088, 4.176, 4.531], [-2.088, 8.351, 4.531], [-2.05, 10.45, 5.905], [-6.28, 6.254, 5.92], [2.06, 6.265, 5.891], [-2.09, 2.088, 5.933], [-2.094, 6.254, 5.91], [-0.01, 6.261, 7.501], [-4.174, 10.54, 7.415], [-4.188, 6.321, 7.489], [0.008, 10.465, 7.546], [-0.006, 2.074, 7.546], [-4.163, 4.253, 9.143], [0.098, 4.174, 9.113], [-4.245, 12.509, 9.159], [-4.1, 8.513, 9.0], [-0.056, 8.341, 9.118], [-2.033, 4.1, 10.488], [2.185, 4.175, 10.428], [-6.288, 3.909, 10.459], [2.018, 7.95, 10.539], [-2.151, 8.071, 10.458], [-1.99, 1.87, 11.338], [-2.218, 10.142, 11.731], [-4.484, 6.455, 11.04], [-6.064, 8.258, 13.16], [2.005, 8.513, 13.02], [-2.346, 4.824, 13.144], [-4.552, 10.894, 13.092], [-4.024, 1.963, 13.28], [0.035, 6.84, 13.065], [-2.57, 8.118, 13.755], [-0.24, 2.003, 13.522], [-4.242, 6.45, 13.362], [-2.201, 10.556, 14.266], [-0.078, 4.445, 14.394], [-4.358, 4.047, 14.789], [1.908, 6.147, 14.776], [-6.141, 4.763, 13.034], [2.145, 8.676, 15.658], [-2.269, 8.423, 16.131], [-2.019, 3.908, 16.168], [-4.121, 10.185, 16.093], [-0.19, 2.118, 16.088], [-4.156, 6.59, 15.882], [1.653, 3.95, 16.437], [-0.406, 10.199, 16.359], [-0.439, 6.618, 16.068], [-4.37, 4.347, 17.392], [1.876, 6.461, 17.352], [3.869, 8.113, 17.693], [-2.375, 6.049, 17.741], [-2.188, 8.574, 18.703], [-0.099, 2.294, 18.668], [-6.698, 4.515, 16.089], [1.524, 8.603, 18.92], [-4.734, 6.51, 18.976], [1.761, 4.116, 19.027], [-0.305, 10.385, 18.961], [-0.062, 5.903, 19.072], [-6.342, 3.788, 19.049], [-4.738, 10.108, 19.32], [-2.62, 3.845, 19.356], [-2.405, 6.35, 20.312], [3.825, 8.452, 20.273], [-6.701, 5.951, 20.6], [-0.429, 8.057, 20.6], [-4.394, 2.222, 21.569], [1.811, 4.312, 21.59], [-0.692, 2.252, 21.883], [-2.76, 8.525, 21.857], [-4.633, 10.307, 21.899], [-2.538, 4.029, 21.954], [1.874, 7.924, 21.944], [-4.371, 5.804, 21.976], [-6.951, 3.763, 22.176], [-0.698, 5.843, 22.284]]}, "structure_relaxed_in_r2scan": {"lattice_angstrom": [[4.176, 8.351, 0.0], [-8.351, 4.176, 0.0], [1.579, 3.971, 39.108]], "species": ["Ni", "Ni", "Ni", "Ni", "Sn", "Sn", "Ni", "Sn", "Ni", "Sn", "Sn", "Sn", "Sn", "Sn", "Ni", "Ni", "Ni", "Ga", "Ga", "Ga", "Ga", "Ga", "Sb", "Sb", "Sb", "Sb", "Sb", "Ga", "Ga", "Ga", "Ga", "Ga", "As", "As", "As", "As", "As", "Ga", "Ga", "Ga", "Ga", "Ga", "Sb", "Sb", "Sb", "Sb", "Sb", "Ga", "Ga", "Ga", "Ga", "Ga", "As", "As", "As", "As", "As", "Ga", "Ga", "Ga", "Ga", "Ga", "Sb", "Sb", "Sb", "Sb", "Sb", "Ga", "Ga", "Ga", "Ga", "Ga", "As", "As", "As", "As", "As", "Ga", "Ga", "Ga", "Ga", "Ga", "Sb", "Sb", "Sb", "Sb", "Sb", "Ga", "Ga", "Ga", "Ga", "Ga", "As", "As", "As", "As", "As", "Ga", "Ga", "Ga", "Sn", "Ni", "Sn", "Sn", "Sn", "Sn", "Ga", "Sn", "Ni", "Ni", "Ni", "Ni", "Ni", "Sn", "Sn", "Ni", "Sn", "Sn", "Ni", "Sn", "Sn", "Sn", "Sn", "Ni", "Ni", "Ni", "Ni", "Sn", "Sn", "Sn", "Sn", "Sn", "Ni", "Ni", "Sn", "Sn", "Sn", "Sn", "Ni", "Ni", "Ni", "Ni", "Sn", "Sn", "Sn", "Sn", "Ni", "Ni", "Sn", "Sn", "Sn", "Sn"], "cartesian_positions_angstrom": [[-2.014, 4.402, -15.935], [-4.125, 10.631, -15.882], [-6.347, 4.064, -15.705], [-0.054, 6.186, -15.566], [-6.135, 6.533, -14.6], [0.223, 8.618, -14.43], [-4.221, 8.331, -14.418], [-2.314, 6.574, -14.29], [-2.119, 2.085, -14.255], [-0.314, 0.255, -14.199], [-3.912, 3.898, -14.157], [2.273, 5.981, -14.154], [-2.345, 10.09, -14.036], [-0.255, 3.874, -14.036], [-6.26, 4.256, -13.268], [-0.042, 6.26, -13.004], [-4.333, 6.269, -12.692], [-4.511, 8.588, -12.172], [-2.181, 2.693, -11.932], [-1.982, 5.262, -11.753], [-6.282, 5.654, -11.465], [-2.306, 11.164, -11.451], [0.403, 6.288, -10.513], [-0.05, 10.423, -10.305], [-0.122, 2.115, -10.248], [-4.583, 10.433, -10.217], [-3.906, 6.282, -10.143], [-0.008, 8.279, -8.773], [0.076, 4.27, -8.758], [-4.171, 4.091, -8.641], [-4.135, 8.43, -8.58], [-0.106, 0.082, -8.58], [-6.292, 4.162, -7.296], [2.095, 4.158, -7.27], [2.005, 8.354, -7.249], [-2.039, 4.208, -7.324], [-2.037, 8.35, -7.282], [-2.081, 10.434, -5.907], [-6.273, 6.25, -5.904], [2.085, 6.248, -5.898], [-2.084, 2.128, -5.913], [-2.086, 6.263, -5.91], [-4.176, 2.088, -4.326], [-4.176, 6.264, -4.326], [-4.176, 10.439, -4.326], [0.0, 2.088, -4.326], [0.0, 6.264, -4.326], [-4.176, 4.176, -2.748], [-4.176, 8.351, -2.748], [0.0, 0.0, -2.748], [0.0, 4.176, -2.748], [0.0, 8.351, -2.748], [-6.264, 4.176, -1.374], [2.088, 4.176, -1.374], [2.088, 8.351, -1.374], [-2.088, 4.176, -1.374], [-2.088, 8.351, -1.374], [-2.088, 10.439, 0.0], [-6.264, 6.264, 0.0], [2.088, 6.264, 0.0], [-2.088, 2.088, 0.0], [-2.088, 6.264, 0.0], [-4.176, 2.088, 1.579], [-4.176, 6.264, 1.579], [-4.176, 10.439, 1.579], [0.0, 2.088, 1.579], [0.0, 6.264, 1.579], [-4.176, 4.176, 3.158], [-4.176, 8.351, 3.158], [0.0, 0.0, 3.158], [0.0, 4.176, 3.158], [0.0, 8.351, 3.158], [-6.264, 4.176, 4.531], [2.088, 4.176, 4.531], [2.088, 8.351, 4.531], [-2.088, 4.176, 4.531], [-2.088, 8.351, 4.531], [-2.056, 10.451, 5.893], [-6.282, 6.251, 5.924], [2.051, 6.266, 5.887], [-2.086, 2.087, 5.927], [-2.096, 6.252, 5.913], [-0.011, 6.258, 7.498], [-4.181, 10.582, 7.385], [-4.192, 6.317, 7.495], [0.004, 10.454, 7.519], [-0.011, 2.082, 7.543], [-4.165, 4.213, 9.119], [0.089, 4.176, 9.119], [-4.247, 12.521, 9.162], [-4.121, 8.545, 8.939], [-0.053, 8.339, 9.099], [-2.054, 4.099, 10.506], [2.198, 4.161, 10.413], [-6.276, 3.891, 10.453], [2.005, 7.928, 10.507], [-2.189, 8.07, 10.394], [-1.999, 1.847, 11.315], [-2.234, 10.113, 11.721], [-4.378, 6.561, 11.098], [-6.064, 8.287, 13.149], [1.987, 8.525, 13.021], [-2.348, 4.853, 13.172], [-4.54, 10.911, 13.096], [-4.046, 1.992, 13.253], [0.031, 6.814, 13.059], [-2.539, 8.092, 13.801], [-0.247, 1.992, 13.513], [-4.243, 6.48, 13.394], [-2.197, 10.551, 14.295], [-0.067, 4.426, 14.412], [-4.378, 4.075, 14.752], [1.894, 6.171, 14.77], [-6.129, 4.826, 12.984], [2.131, 8.69, 15.657], [-2.266, 8.4, 16.154], [-2.01, 3.908, 16.172], [-4.121, 10.183, 16.082], [-0.172, 2.108, 16.076], [-4.186, 6.572, 15.906], [1.678, 3.919, 16.446], [-0.384, 10.17, 16.344], [-0.434, 6.593, 16.073], [-4.339, 4.29, 17.383], [1.903, 6.413, 17.35], [3.843, 8.143, 17.674], [-2.384, 6.085, 17.75], [-2.198, 8.591, 18.719], [-0.109, 2.307, 18.666], [-6.699, 4.455, 16.051], [1.536, 8.59, 18.926], [-4.716, 6.498, 18.985], [1.779, 4.111, 19.031], [-0.293, 10.396, 18.967], [-0.057, 5.904, 19.074], [-6.348, 3.816, 19.04], [-4.711, 10.097, 19.314], [-2.586, 3.838, 19.353], [-2.383, 6.32, 20.336], [3.853, 8.414, 20.28], [-6.709, 5.999, 20.616], [-0.433, 8.11, 20.589], [-4.403, 2.246, 21.587], [1.799, 4.32, 21.606], [-0.672, 2.236, 21.885], [-2.753, 8.511, 21.883], [-4.641, 10.305, 21.913], [-2.521, 4.03, 21.964], [1.881, 7.942, 21.944], [-4.358, 5.815, 22.001], [-6.929, 3.754, 22.174], [-0.672, 5.847, 22.298]]}}, {"contact_face": "(001)", "contact_strains_percent": [-2.9, -3.0], "area_angstrom2": 69.7, "formula": "As16Ga36Ni25Sb20Sn36", "electron_barrier_eV": 0.19, "hole_barrier_eV": 0.22, "interface_energy_J_per_m2": 0.7, "k_mesh": [4, 4, 1], "largest_force_eV_per_angstrom": 0.056, "relaxation_settled": true, "thickest_mixed_layer_angstrom": 0.0, "contact_atoms": 61, "contact_atoms_over_3.6_angstrom_from_the_semiconductors": 46, "structure_from_the_learned_potential": {"lattice_angstrom": [[8.351, 0.0, 0.0], [0.0, 8.351, 0.0], [-2.141, -2.839, 43.323]], "species": ["Sn", "Sn", "Sn", "Ni", "Ni", "Ni", "Sn", "Sn", "Sn", "Ni", "Sn", "Sn", "Sn", "Ni", "Ga", "Ga", "Ga", "Ga", "Sb", "Sb", "Sb", "Sb", "Ga", "Ga", "Ga", "Ga", "As", "As", "As", "As", "Ga", "Ga", "Ga", "Ga", "Sb", "Sb", "Sb", "Sb", "Ga", "Ga", "Ga", "Ga", "As", "As", "As", "As", "Ga", "Ga", "Ga", "Ga", "Sb", "Sb", "Sb", "Sb", "Ga", "Ga", "Ga", "Ga", "As", "As", "As", "As", "Ga", "Ga", "Ga", "Ga", "Sb", "Sb", "Sb", "Sb", "Ga", "Ga", "Ga", "Ga", "As", "As", "As", "As", "Ga", "Ga", "Ga", "Ga", "Sb", "Sb", "Sb", "Sb", "Ni", "Ni", "Sn", "Sn", "Sn", "Sn", "Sn", "Sn", "Ni", "Ni", "Ni", "Sn", "Sn", "Sn", "Sn", "Sn", "Sn", "Ni", "Ni", "Ni", "Ni", "Ni", "Ni", "Sn", "Sn", "Sn", "Sn", "Sn", "Sn", "Ni", "Ni", "Ni", "Sn", "Sn", "Sn", "Sn", "Sn", "Sn", "Ni", "Ni", "Ni", "Ni", "Ni", "Ni", "Sn", "Sn", "Sn"], "cartesian_positions_angstrom": [[7.102, 7.0, -16.483], [1.563, 4.25, -16.359], [4.396, 1.428, -16.254], [5.503, 5.332, -15.504], [2.686, 8.146, -15.467], [8.273, 2.619, -15.405], [3.955, 3.751, -14.442], [1.022, 6.624, -14.331], [6.785, 0.967, -14.197], [6.84, 6.826, -13.966], [1.616, 1.436, -13.908], [4.349, 7.074, -13.919], [7.2, 4.297, -13.739], [1.531, 4.069, -13.728], [6.162, 2.502, -11.96], [2.104, 5.472, -11.891], [6.539, 6.325, -11.746], [1.877, 2.796, -11.641], [4.245, 6.166, -10.395], [4.085, 2.138, -10.37], [8.167, 2.124, -10.209], [0.218, 6.249, -10.146], [4.143, 8.324, -8.802], [4.203, 4.157, -8.663], [0.031, 0.032, -8.638], [8.314, 4.169, -8.581], [6.234, 8.343, -7.348], [6.242, 4.186, -7.236], [2.122, 0.02, -7.299], [2.102, 4.173, -7.284], [6.253, 6.287, -5.906], [6.255, 2.07, -5.914], [2.093, 6.266, -5.916], [2.101, 2.101, -5.904], [8.351, 6.264, -4.326], [0.0, 2.088, -4.326], [4.176, 6.264, -4.326], [4.176, 2.088, -4.326], [0.0, 0.0, -2.748], [0.0, 4.176, -2.748], [4.176, 0.0, -2.748], [4.176, 4.176, -2.748], [6.264, 8.351, -1.374], [6.264, 4.176, -1.374], [2.088, 0.0, -1.374], [2.088, 4.176, -1.374], [6.264, 6.264, 0.0], [6.264, 2.088, 0.0], [2.088, 6.264, 0.0], [2.088, 2.088, 0.0], [8.351, 6.264, 1.579], [0.0, 2.088, 1.579], [4.176, 6.264, 1.579], [4.176, 2.088, 1.579], [0.0, 0.0, 3.158], [0.0, 4.176, 3.158], [4.176, 0.0, 3.158], [4.176, 4.176, 3.158], [6.264, 8.351, 4.531], [6.264, 4.176, 4.531], [2.088, 0.0, 4.531], [2.088, 4.176, 4.531], [6.26, 6.282, 5.906], [6.26, 2.07, 5.901], [2.079, 6.281, 5.908], [2.1, 2.073, 5.911], [8.349, 2.026, 7.475], [8.342, 6.314, 7.495], [4.17, 6.312, 7.492], [4.189, 2.03, 7.512], [8.331, 4.159, 8.94], [4.192, 4.182, 8.974], [-0.003, 0.007, 9.181], [4.184, 8.334, 9.201], [2.065, 4.142, 10.257], [6.281, 4.188, 10.337], [2.076, 8.343, 10.618], [6.281, 0.007, 10.65], [2.062, 6.096, 11.764], [2.029, 2.215, 11.829], [6.226, 2.228, 11.866], [6.45, 6.155, 11.891], [4.216, 5.64, 13.2], [4.086, 2.772, 13.42], [8.291, 2.603, 13.473], [0.16, 5.519, 13.515], [0.83, 5.823, 15.942], [3.867, 2.818, 15.949], [3.449, 5.451, 15.959], [0.696, 0.016, 15.983], [6.399, 2.691, 16.071], [1.323, 3.237, 16.476], [4.116, 0.355, 16.56], [6.736, 6.118, 16.617], [5.201, 4.439, 17.553], [2.439, 7.174, 17.538], [8.075, 1.681, 17.638], [6.413, 0.043, 18.529], [0.8, 5.566, 18.544], [3.614, 2.768, 18.547], [6.913, 3.36, 19.187], [1.391, 0.52, 19.159], [4.13, 6.111, 19.188], [3.962, 0.331, 19.329], [6.711, 5.932, 19.351], [1.174, 3.131, 19.344], [0.008, 4.769, 21.01], [2.808, 1.969, 21.002], [5.592, 7.565, 21.016], [5.399, 1.797, 21.144], [8.183, 7.365, 21.133], [2.604, 4.572, 21.139], [3.134, 7.873, 21.779], [5.903, 5.104, 21.779], [0.352, 2.308, 21.77], [1.515, 6.275, 22.747], [4.302, 3.494, 22.747], [7.107, 0.701, 22.75], [8.254, 4.663, 23.702], [2.7, 1.87, 23.7], [5.482, 7.449, 23.707], [6.008, 2.402, 24.337], [0.444, 7.964, 24.372], [3.206, 5.192, 24.353], [3.033, 7.765, 24.485], [5.801, 5.001, 24.48], [0.246, 2.212, 24.472], [7.441, 3.845, 26.16], [1.875, 1.029, 26.14], [4.658, 6.642, 26.19], [4.474, 0.843, 26.281], [7.231, 6.448, 26.294], [1.668, 3.62, 26.285]]}, "structure_relaxed_in_r2scan": {"lattice_angstrom": [[8.351, 0.0, 0.0], [0.0, 8.351, 0.0], [-2.182, -2.863, 43.327]], "species": ["Sn", "Sn", "Sn", "Ni", "Ni", "Ni", "Sn", "Sn", "Sn", "Ni", "Sn", "Sn", "Sn", "Ni", "Ga", "Ga", "Ga", "Ga", "Sb", "Sb", "Sb", "Sb", "Ga", "Ga", "Ga", "Ga", "As", "As", "As", "As", "Ga", "Ga", "Ga", "Ga", "Sb", "Sb", "Sb", "Sb", "Ga", "Ga", "Ga", "Ga", "As", "As", "As", "As", "Ga", "Ga", "Ga", "Ga", "Sb", "Sb", "Sb", "Sb", "Ga", "Ga", "Ga", "Ga", "As", "As", "As", "As", "Ga", "Ga", "Ga", "Ga", "Sb", "Sb", "Sb", "Sb", "Ga", "Ga", "Ga", "Ga", "As", "As", "As", "As", "Ga", "Ga", "Ga", "Ga", "Sb", "Sb", "Sb", "Sb", "Ni", "Ni", "Sn", "Sn", "Sn", "Sn", "Sn", "Sn", "Ni", "Ni", "Ni", "Sn", "Sn", "Sn", "Sn", "Sn", "Sn", "Ni", "Ni", "Ni", "Ni", "Ni", "Ni", "Sn", "Sn", "Sn", "Sn", "Sn", "Sn", "Ni", "Ni", "Ni", "Sn", "Sn", "Sn", "Sn", "Sn", "Sn", "Ni", "Ni", "Ni", "Ni", "Ni", "Ni", "Sn", "Sn", "Sn"], "cartesian_positions_angstrom": [[7.143, 7.022, -16.469], [1.598, 4.26, -16.36], [4.423, 1.456, -16.249], [5.549, 5.341, -15.512], [2.704, 8.153, -15.456], [8.291, 2.636, -15.406], [3.961, 3.789, -14.442], [1.057, 6.614, -14.331], [6.784, 0.97, -14.228], [6.889, 6.828, -13.958], [1.621, 1.438, -13.894], [4.436, 7.126, -13.996], [7.213, 4.307, -13.712], [1.532, 4.104, -13.733], [6.176, 2.473, -11.993], [2.037, 5.389, -11.821], [6.493, 6.314, -11.745], [1.903, 2.777, -11.631], [4.2, 6.168, -10.397], [4.117, 2.131, -10.368], [8.166, 2.114, -10.233], [0.176, 6.253, -10.137], [4.142, 8.325, -8.81], [4.202, 4.146, -8.669], [0.029, 0.04, -8.646], [8.293, 4.157, -8.593], [6.232, 8.338, -7.349], [6.231, 4.186, -7.229], [2.121, 0.017, -7.302], [2.093, 4.159, -7.296], [6.251, 6.288, -5.905], [6.252, 2.064, -5.918], [2.093, 6.255, -5.924], [2.103, 2.096, -5.907], [8.351, 6.264, -4.326], [0.0, 2.088, -4.326], [4.176, 6.264, -4.326], [4.176, 2.088, -4.326], [0.0, 0.0, -2.748], [0.0, 4.176, -2.748], [4.176, 0.0, -2.748], [4.176, 4.176, -2.748], [6.264, 8.351, -1.374], [6.264, 4.176, -1.374], [2.088, 0.0, -1.374], [2.088, 4.176, -1.374], [6.264, 6.264, 0.0], [6.264, 2.088, 0.0], [2.088, 6.264, 0.0], [2.088, 2.088, 0.0], [8.351, 6.264, 1.579], [0.0, 2.088, 1.579], [4.176, 6.264, 1.579], [4.176, 2.088, 1.579], [0.0, 0.0, 3.158], [0.0, 4.176, 3.158], [4.176, 0.0, 3.158], [4.176, 4.176, 3.158], [6.264, 8.351, 4.531], [6.264, 4.176, 4.531], [2.088, 0.0, 4.531], [2.088, 4.176, 4.531], [6.259, 6.281, 5.911], [6.26, 2.07, 5.905], [2.081, 6.279, 5.913], [2.104, 2.073, 5.921], [8.346, 2.03, 7.474], [8.34, 6.318, 7.492], [4.17, 6.313, 7.495], [4.196, 2.033, 7.518], [8.325, 4.164, 8.946], [4.194, 4.185, 8.989], [-0.01, 0.011, 9.171], [4.184, 8.332, 9.2], [2.06, 4.149, 10.258], [6.284, 4.196, 10.351], [2.067, 8.35, 10.586], [6.278, -0.0, 10.629], [2.043, 6.117, 11.757], [2.012, 2.21, 11.822], [6.227, 2.218, 11.859], [6.458, 6.162, 11.919], [4.192, 5.64, 13.185], [4.08, 2.777, 13.412], [8.283, 2.571, 13.483], [0.162, 5.498, 13.528], [0.871, 5.837, 15.955], [3.898, 2.84, 15.932], [3.479, 5.478, 15.956], [0.684, 0.052, 15.929], [6.424, 2.648, 16.09], [1.347, 3.252, 16.478], [4.123, 0.378, 16.59], [6.764, 6.132, 16.607], [5.212, 4.441, 17.556], [2.431, 7.182, 17.546], [8.1, 1.703, 17.679], [6.427, 0.038, 18.521], [0.802, 5.55, 18.544], [3.618, 2.769, 18.547], [6.918, 3.358, 19.201], [1.395, 0.52, 19.153], [4.125, 6.11, 19.182], [3.958, 0.319, 19.348], [6.697, 5.913, 19.364], [1.184, 3.125, 19.369], [0.025, 4.793, 21.017], [2.83, 1.975, 21.014], [5.615, 7.579, 21.025], [5.419, 1.81, 21.139], [8.203, 7.381, 21.122], [2.624, 4.588, 21.12], [3.146, 7.872, 21.781], [5.906, 5.113, 21.784], [0.358, 2.312, 21.759], [1.523, 6.263, 22.76], [4.295, 3.497, 22.755], [7.105, 0.701, 22.764], [8.246, 4.652, 23.722], [2.694, 1.863, 23.716], [5.466, 7.447, 23.722], [5.982, 2.388, 24.354], [0.43, 7.937, 24.396], [3.192, 5.168, 24.387], [3.01, 7.747, 24.492], [5.792, 4.986, 24.499], [0.213, 2.186, 24.467], [7.438, 3.85, 26.185], [1.873, 1.032, 26.13], [4.662, 6.632, 26.191], [4.469, 0.834, 26.286], [7.235, 6.459, 26.322], [1.663, 3.608, 26.289]]}}, {"contact_face": "(111)", "contact_strains_percent": [2.9, 0.0], "area_angstrom2": 87.2, "formula": "As20Ga40Ni26Sb25Sn40", "electron_barrier_eV": 0.1, "hole_barrier_eV": 0.31, "interface_energy_J_per_m2": 0.7, "k_mesh": [4, 4, 1], "largest_force_eV_per_angstrom": 0.061, "relaxation_settled": true, "thickest_mixed_layer_angstrom": 0.0, "contact_atoms": 66, "contact_atoms_over_3.6_angstrom_from_the_semiconductors": 49, "structure_from_the_learned_potential": {"lattice_angstrom": [[-8.351, -4.176, 0.0], [4.176, -8.351, 0.0], [3.091, 1.508, 40.709]], "species": ["Sn", "Sn", "Sn", "Sn", "Ni", "Ni", "Sn", "Sn", "Sn", "Ni", "Ni", "Ni", "Ni", "Sn", "Sn", "Sn", "Sn", "Ni", "Ni", "Sn", "Sn", "Sn", "Sb", "Sb", "Sb", "Sb", "Sb", "Ga", "Ga", "Ga", "Ga", "Ga", "As", "As", "As", "As", "As", "Ga", "Ga", "Ga", "Ga", "Ga", "Sb", "Sb", "Sb", "Sb", "Sb", "Ga", "Ga", "Ga", "Ga", "Ga", "As", "As", "As", "As", "As", "Ga", "Ga", "Ga", "Ga", "Ga", "Sb", "Sb", "Sb", "Sb", "Sb", "Ga", "Ga", "Ga", "Ga", "Ga", "As", "As", "As", "As", "As", "Ga", "Ga", "Ga", "Ga", "Ga", "Sb", "Sb", "Sb", "Sb", "Sb", "Ga", "Ga", "Ga", "Ga", "Ga", "As", "As", "As", "As", "As", "Ga", "Ga", "Ga", "Ga", "Ga", "Sb", "Sb", "Sb", "Sb", "Sb", "Sn", "Sn", "Sn", "Ni", "Sn", "Sn", "Sn", "Sn", "Ni", "Sn", "Ni", "Ni", "Ni", "Ni", "Sn", "Sn", "Sn", "Sn", "Ni", "Ni", "Sn", "Sn", "Sn", "Sn", "Ni", "Ni", "Ni", "Ni", "Sn", "Sn", "Sn", "Sn", "Ni", "Ni", "Sn", "Sn", "Sn", "Sn", "Ni", "Ni", "Ni", "Ni", "Sn", "Sn"], "cartesian_positions_angstrom": [[1.911, -4.272, -18.819], [-0.576, -4.292, -15.919], [-2.785, -10.564, -15.825], [0.148, -9.364, -15.824], [-6.411, -4.62, -15.37], [-0.26, -6.85, -15.797], [-0.644, -0.895, -15.436], [-2.849, -7.19, -15.508], [-5.822, -7.171, -13.733], [-2.394, -2.712, -14.544], [-4.511, -9.196, -14.485], [1.12, -5.196, -14.085], [-5.1, -2.838, -14.022], [-6.825, -4.503, -12.861], [-0.61, -6.882, -13.167], [-0.518, -3.57, -12.934], [-3.462, -4.614, -13.082], [-0.953, -1.017, -12.806], [-3.273, -7.114, -12.976], [-2.608, -9.588, -12.761], [2.765, -6.805, -12.841], [0.633, -9.532, -12.739], [-0.758, -1.981, -10.323], [-3.369, -6.409, -10.391], [-4.146, -10.414, -10.35], [-0.481, -6.306, -10.198], [-3.64, -2.118, -10.024], [-0.115, -4.134, -8.716], [-4.208, -12.481, -8.727], [-4.075, -4.363, -8.708], [-4.096, -8.364, -8.706], [0.003, -8.323, -8.558], [2.077, -4.103, -7.416], [-6.238, -4.242, -7.418], [-2.08, -8.427, -7.223], [-2.088, -4.197, -7.2], [2.117, -8.259, -7.241], [2.092, -6.162, -5.927], [-6.271, -6.257, -5.946], [-2.085, -10.53, -5.92], [-2.09, -6.317, -5.878], [-2.097, -2.046, -5.899], [-4.176, -10.439, -4.326], [-4.176, -6.264, -4.326], [-4.176, -2.088, -4.326], [0.0, -6.264, -4.326], [0.0, -2.088, -4.326], [-4.176, -8.351, -2.748], [-4.176, -4.176, -2.748], [0.0, -8.351, -2.748], [0.0, -4.176, -2.748], [0.0, 0.0, -2.748], [2.088, -4.176, -1.374], [-6.264, -4.176, -1.374], [-2.088, -8.351, -1.374], [-2.088, -4.176, -1.374], [2.088, -8.351, -1.374], [2.088, -6.264, 0.0], [-6.264, -6.264, 0.0], [-2.088, -10.439, 0.0], [-2.088, -6.264, 0.0], [-2.088, -2.088, 0.0], [-4.176, -10.439, 1.579], [-4.176, -6.264, 1.579], [-4.176, -2.088, 1.579], [0.0, -6.264, 1.579], [0.0, -2.088, 1.579], [-4.176, -8.351, 3.158], [-4.176, -4.176, 3.158], [0.0, -8.351, 3.158], [0.0, -4.176, 3.158], [0.0, 0.0, 3.158], [2.088, -4.176, 4.531], [-6.264, -4.176, 4.531], [-2.088, -8.351, 4.531], [-2.088, -4.176, 4.531], [2.088, -8.351, 4.531], [2.104, -6.265, 5.906], [-6.282, -6.265, 5.904], [-2.091, -10.435, 5.907], [-2.079, -6.26, 5.907], [-2.088, -2.088, 5.911], [-4.187, -6.26, 7.464], [0.015, -6.273, 7.481], [-0.006, -10.436, 7.49], [-0.009, -2.065, 7.507], [-4.166, -10.484, 7.507], [-4.113, -8.361, 9.011], [-0.056, -4.184, 9.034], [-4.275, -4.182, 9.061], [0.076, -8.343, 9.081], [-8.325, -4.189, 9.162], [-6.245, -8.324, 10.335], [-2.205, -4.184, 10.383], [-2.01, -8.382, 10.41], [2.136, -8.357, 10.571], [-6.273, -4.187, 10.626], [-2.147, -6.281, 11.72], [2.183, -6.161, 11.789], [-2.154, -2.185, 11.875], [-6.202, -6.369, 11.895], [-2.009, -10.379, 11.951], [-0.042, -5.68, 13.191], [-0.038, -2.823, 13.332], [-4.136, -9.791, 13.463], [-4.087, -6.819, 13.457], [0.055, -10.305, 13.604], [-7.379, -3.876, 15.741], [-4.178, -3.9, 15.807], [-1.084, -6.175, 15.847], [-3.707, -6.409, 15.94], [2.218, -5.983, 16.098], [-1.033, -2.562, 16.115], [-3.219, -8.907, 16.295], [0.152, -8.805, 16.335], [2.689, -8.44, 16.328], [-6.22, -6.705, 16.521], [-1.544, -10.623, 17.283], [0.524, -4.408, 17.334], [-2.129, -4.514, 17.483], [-4.188, -10.816, 17.786], [-3.772, -6.497, 18.601], [2.478, -8.533, 18.804], [2.408, -5.127, 19.1], [-3.852, -3.092, 18.857], [-0.094, -8.894, 19.022], [-6.358, -6.783, 19.078], [-6.764, -4.258, 18.898], [-0.457, -6.362, 18.933], [-0.59, -2.98, 19.311], [-2.641, -9.242, 19.376], [-4.321, -11.075, 20.346], [-2.273, -4.9, 20.137], [-4.837, -5.023, 20.537], [1.406, -7.05, 20.692], [-0.32, -8.807, 21.671], [-6.63, -6.856, 21.614], [-2.849, -5.11, 24.022], [-1.166, -0.432, 21.938], [-0.83, -2.979, 21.928], [-2.84, -9.326, 21.997], [-0.348, -5.478, 21.902], [-6.604, -3.448, 21.972], [-3.412, -3.17, 21.897], [-5.424, -9.574, 22.298], [1.271, -7.223, 23.259], [-5.109, -5.252, 23.038], [-7.578, -5.247, 23.581], [-1.323, -7.237, 23.605], [-2.951, -9.149, 24.61], [-0.811, -2.825, 24.581]]}, "structure_relaxed_in_r2scan": {"lattice_angstrom": [[-8.351, -4.176, 0.0], [4.176, -8.351, 0.0], [3.094, 1.308, 40.602]], "species": ["Sn", "Sn", "Sn", "Sn", "Ni", "Ni", "Sn", "Sn", "Sn", "Ni", "Ni", "Ni", "Ni", "Sn", "Sn", "Sn", "Sn", "Ni", "Ni", "Sn", "Sn", "Sn", "Sb", "Sb", "Sb", "Sb", "Sb", "Ga", "Ga", "Ga", "Ga", "Ga", "As", "As", "As", "As", "As", "Ga", "Ga", "Ga", "Ga", "Ga", "Sb", "Sb", "Sb", "Sb", "Sb", "Ga", "Ga", "Ga", "Ga", "Ga", "As", "As", "As", "As", "As", "Ga", "Ga", "Ga", "Ga", "Ga", "Sb", "Sb", "Sb", "Sb", "Sb", "Ga", "Ga", "Ga", "Ga", "Ga", "As", "As", "As", "As", "As", "Ga", "Ga", "Ga", "Ga", "Ga", "Sb", "Sb", "Sb", "Sb", "Sb", "Ga", "Ga", "Ga", "Ga", "Ga", "As", "As", "As", "As", "As", "Ga", "Ga", "Ga", "Ga", "Ga", "Sb", "Sb", "Sb", "Sb", "Sb", "Sn", "Sn", "Sn", "Ni", "Sn", "Sn", "Sn", "Sn", "Ni", "Sn", "Ni", "Ni", "Ni", "Ni", "Sn", "Sn", "Sn", "Sn", "Ni", "Ni", "Sn", "Sn", "Sn", "Sn", "Ni", "Ni", "Ni", "Ni", "Sn", "Sn", "Sn", "Sn", "Ni", "Ni", "Sn", "Sn", "Sn", "Sn", "Ni", "Ni", "Ni", "Ni", "Sn", "Sn"], "cartesian_positions_angstrom": [[2.017, -3.836, -18.794], [-0.733, -4.258, -15.911], [-2.855, -10.515, -15.826], [0.047, -9.326, -15.794], [-6.6, -4.701, -15.875], [-0.342, -6.791, -15.752], [-0.826, -0.853, -15.479], [-2.964, -7.097, -15.41], [-5.766, -7.59, -12.627], [-2.531, -2.681, -14.557], [-4.605, -9.063, -14.471], [1.102, -5.121, -14.131], [-5.191, -2.917, -14.121], [-6.787, -4.789, -13.284], [-0.591, -6.857, -13.083], [-0.632, -3.566, -12.939], [-3.496, -4.61, -13.047], [-0.947, -1.026, -12.881], [-3.196, -7.129, -12.845], [-2.622, -9.629, -12.767], [2.768, -6.829, -12.91], [0.605, -9.542, -12.734], [-0.755, -1.946, -10.335], [-3.353, -6.415, -10.313], [-4.222, -10.377, -10.358], [-0.48, -6.298, -10.14], [-3.61, -2.105, -10.018], [-0.076, -4.083, -8.736], [-4.195, -12.456, -8.732], [-4.056, -4.348, -8.694], [-4.09, -8.367, -8.672], [0.026, -8.333, -8.534], [2.088, -4.112, -7.392], [-6.235, -4.24, -7.396], [-2.072, -8.45, -7.202], [-2.059, -4.19, -7.204], [2.135, -8.252, -7.226], [2.089, -6.161, -5.912], [-6.265, -6.266, -5.936], [-2.078, -10.545, -5.906], [-2.079, -6.317, -5.882], [-2.088, -2.044, -5.896], [-4.176, -10.439, -4.326], [-4.176, -6.264, -4.326], [-4.176, -2.088, -4.326], [0.0, -6.264, -4.326], [0.0, -2.088, -4.326], [-4.176, -8.351, -2.748], [-4.176, -4.176, -2.748], [0.0, -8.351, -2.748], [0.0, -4.176, -2.748], [0.0, 0.0, -2.748], [2.088, -4.176, -1.374], [-6.264, -4.176, -1.374], [-2.088, -8.351, -1.374], [-2.088, -4.176, -1.374], [2.088, -8.351, -1.374], [2.088, -6.264, 0.0], [-6.264, -6.264, 0.0], [-2.088, -10.439, 0.0], [-2.088, -6.264, 0.0], [-2.088, -2.088, 0.0], [-4.176, -10.439, 1.579], [-4.176, -6.264, 1.579], [-4.176, -2.088, 1.579], [0.0, -6.264, 1.579], [0.0, -2.088, 1.579], [-4.176, -8.351, 3.158], [-4.176, -4.176, 3.158], [0.0, -8.351, 3.158], [0.0, -4.176, 3.158], [0.0, 0.0, 3.158], [2.088, -4.176, 4.531], [-6.264, -4.176, 4.531], [-2.088, -8.351, 4.531], [-2.088, -4.176, 4.531], [2.088, -8.351, 4.531], [2.105, -6.262, 5.911], [-6.276, -6.269, 5.907], [-2.087, -10.434, 5.905], [-2.086, -6.26, 5.908], [-2.09, -2.09, 5.913], [-4.187, -6.258, 7.471], [0.015, -6.264, 7.476], [-0.007, -10.429, 7.487], [-0.007, -2.054, 7.505], [-4.158, -10.472, 7.504], [-4.105, -8.355, 9.03], [-0.046, -4.167, 9.037], [-4.294, -4.172, 9.051], [0.08, -8.338, 9.07], [-8.333, -4.175, 9.154], [-6.236, -8.326, 10.338], [-2.206, -4.172, 10.337], [-1.996, -8.358, 10.402], [2.12, -8.35, 10.543], [-6.285, -4.18, 10.592], [-2.133, -6.245, 11.7], [2.17, -6.164, 11.799], [-2.137, -2.176, 11.829], [-6.194, -6.356, 11.888], [-2.002, -10.372, 11.932], [-0.044, -5.61, 13.18], [-0.042, -2.773, 13.32], [-4.131, -9.772, 13.437], [-4.071, -6.798, 13.435], [0.079, -10.332, 13.59], [-7.394, -3.853, 15.7], [-4.18, -3.872, 15.862], [-1.106, -6.135, 15.824], [-3.709, -6.376, 15.916], [2.199, -5.964, 16.073], [-1.055, -2.537, 16.112], [-3.242, -8.883, 16.226], [0.14, -8.753, 16.265], [2.668, -8.411, 16.299], [-6.24, -6.642, 16.474], [-1.523, -10.558, 17.269], [0.513, -4.352, 17.355], [-2.135, -4.512, 17.504], [-4.155, -10.79, 17.772], [-3.777, -6.426, 18.561], [2.508, -8.501, 18.765], [2.408, -5.098, 19.048], [-3.841, -3.006, 18.94], [-0.087, -8.823, 18.96], [-6.331, -6.742, 19.05], [-6.722, -4.205, 18.844], [-0.464, -6.284, 18.936], [-0.566, -2.879, 19.315], [-2.655, -9.14, 19.32], [-4.329, -11.004, 20.312], [-2.241, -4.746, 20.159], [-4.85, -4.947, 20.536], [1.381, -7.051, 20.663], [-0.267, -8.923, 21.573], [-6.526, -6.833, 21.589], [-3.125, -5.939, 24.882], [-1.172, -0.432, 21.866], [-0.784, -2.976, 21.908], [-2.846, -9.244, 21.884], [-0.38, -5.506, 21.94], [-6.608, -3.445, 21.915], [-3.356, -3.299, 22.134], [-5.438, -9.553, 22.237], [1.241, -7.219, 23.249], [-4.986, -5.17, 23.156], [-7.62, -5.391, 23.492], [-1.37, -7.463, 23.53], [-3.015, -9.366, 24.472], [-0.941, -3.068, 24.478]]}}], "notes_on_the_results": {"notes": ["in cell 4 the two interfaces together are rich in the semiconductor's anions, as the search could choose among a face's endings and add atoms; a real contact with fewer to draw on could have another barrier", "at electron barriers under 0.19 eV the Fermi level is inside r²SCAN's own conduction band, whose electrons may hold the barrier up", "the search could add or remove atoms at the chemical potentials given, as if from a reservoir, and the interface energy includes what that gained; had the two crystals been their only source, with pure elements left over or the alloy's proportions shifted, the same cells would give 0.80 J/m², or less if those elements reacted in turn", "along (001) this ordered alloy is a stack of pure planes, and the search tried only three of each face's four endings, so which parent compound's layer meets the contact, and a surplus of up to a plane, may come from that limit or from only a slight preference"]}, "run_times": ["structure search with the learned potential PET-MAD, 4 runs (133 to 197 atoms): 649 to 954 s each on 16 vCPUs (AMD EPYC).", "r²SCAN relaxation in our DFT code (197 atoms): 265 s on 60 vCPUs (Intel Xeon).", "r²SCAN single point in our DFT code (197 atoms): 925 s on 60 vCPUs (Intel Xeon).", "r²SCAN relaxation in our DFT code, 3 runs (133 to 152 atoms): 280 to 651 s each on 16 vCPUs (Intel Xeon).", "r²SCAN single point in our DFT code, 3 runs (133 to 152 atoms): 173 to 258 s each on 60 vCPUs (AMD EPYC, Intel Xeon)."]}